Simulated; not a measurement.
{"formula": "EuPdH3", "space_group": "Pm-3m", "property": "Bader charges", "method": {"name": "r²SCAN, with Bader's analysis of the density", "program": "our DFT code", "known_error": "In our tests on over 100 crystals, our DFT code's and VASP's mean charges of an element differed by 0.01 e in the median, and by about 0.3 e at most, in perchlorates, where our DFT code's match a calculation with all the electrons."}, "notes": ["A Bader charge is not an oxidation state: in a salt it's usually smaller, and in an alloy it also counts how the atoms share the space.", "Our own script averages the atoms' charges, and gives any maximum of the density on a bond between two like atoms of a non-metal or metalloid to those atoms.", "Electrons between the atoms, as in an electride, count as an atom's unless the density has a maximum there.", "The remaining notes are on the crystal's structure and ground state.", "r²SCAN puts Eu's filled 4f levels too high, which narrows the gap of a compound of divalent Eu or closes it, and its volume can be 5% too small.", "r²SCAN can choose the wrong magnetic order in a metal."], "structure": {"cell": {"a": 3.789}, "sites": [["Eu", "1a", 0, 0, 0], ["Pd", "1b", 0.5, 0.5, 0.5], ["H", "3c", 0, 0.5, 0.5]], "relaxed_in": "r²SCAN", "starting_structure": "a measured one, of the deuterated compound, from the Crystallography Open Database"}, "values": {"mean_charges_e": {"Eu": 1.43, "Pd": -0.34, "H": -0.37}, "mean_basin_volumes_Å3": {"Eu": 18.6, "Pd": 18.4, "H": 5.8}}, "ground_state": {"method": "r²SCAN", "program": "our DFT code", "energy_above_hull_meV_per_atom": 0, "magnetic_order": "ferromagnetic"}, "run_times": {"this_property": ["Our DFT code, r²SCAN single point with Bader charges (5 atoms, 2,048 k-points, spin-polarised): 16 s on 4 vCPUs (AMD EPYC)."]}}